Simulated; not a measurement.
{"step": "chd* → cyclo[CH2CHCHCHCHCH]* + H*", "abbreviations": {"chd": "1,3-cyclohexadiene, C6H8"}, "face": "Ir(100)", "about": "Part of a network of reactions for the thermal atomic layer deposition of Ir on itself. The slab was cut from the crystal at rev-vdW-DF2's lattice (a = 3.859 Å), and is 7.7 Å thick, with its lowest 60% of atoms held. In rev-vdW-DF2 its surface energy is 22% above that of the lowest face that was tried, (111). In rev-vdW-DF2's tests of this slab with Cl, CO and an adatom, a finer k-mesh than the energies' moved an energy of adsorption by up to 0.009 eV (0.5%), a wider cell (where the site was the same) by 0.02 eV (0.9%), and more held layers by 0.06 eV (3.3%), where the percentages are of those energies' mean size. This face is as it was cut. A real clean Ir(100) takes on a denser, nearly hexagonal top layer, which many adsorbates undo, and which wasn't calculated.", "method": "Plane-wave PAW DFT in our DFT code. rev-vdW-DF2 made the structures and vibrations, from starts that learned potentials proposed, and r²SCAN+rVV10, optB88-vdW and RPBE are single points on those structures. optB88-vdW is close kin to rev-vdW-DF2, so their agreement shows little, and RPBE has no dispersion, so it binds large fragments too weakly. A star marks what is adsorbed. Each fragment is alone in its cell on a clean face, where a film that grows is crowded and rough. Energies are electronic, with no zero-point energy unless they say so. The slab is Ir80, with its lowest 48 atoms held, in a cell of 1.19 nm² by 25 Å, with a dipole correction. Its k-mesh is 2×2 shifted for structures and 3×3 shifted for energies, which are extrapolated from a Gaussian smearing of 0.2 eV. Each energy had a search for lower electronic states. rev-vdW-DF2's also tested for a magnet, and the other methods have spin only where it found one. Wavenumbers are with the slab held still, so by the reduced mass the stretch of a bond to one of its atoms is too low, by up to about half where that atom is much the lighter. Reactants and products are each at their lowest found, and apart, from runs that aren't among those timed here. Free molecules and solids were relaxed in rev-vdW-DF2 too, in cells and meshes of their own, and each method has one cutoff for them and the slab. Atoms count as bonded within 1.22 times the sum of their covalent radii plus 0.1 Å, and hollows of different stacking aren't told apart.", "search": "The learned potential PET-MAD began 18 scans and 40 guesses with the bonds half made, and refined the lowest, which it also tried at 24 other places. Another learned potential climbed from 32 copies of the lowest tops. DFT tried 2 of the lowest paths, and a lower one may exist. Moves between sites and conformers are taken to be faster than the step. One calculator jumped between all these structures, which is the likely cause of any warning on its trajectory's energy.", "known_errors": ["Against 15 barriers of small molecules on Ru, Rh, Ir and NiAl, derived from measurements (three are those of functionals that match molecular beams, one of them RPBE), the mean absolute error was 0.41 eV (46% of the mean size) in rev-vdW-DF2, 0.50 (55%) in r²SCAN+rVV10, 0.35 (39%) in optB88-vdW and 0.16 (18%) in RPBE. On average rev-vdW-DF2 put the 7 from the gas 0.56 eV (77%) too low, the 5 splittings on the surface 0.29 eV (31%) too low and the 3 recombinations 0.28 eV (22%) too high. In rev-vdW-DF2, 29 differences between them of over 0.2 eV (0.87 on average) were 58% off, and 86% had the right sign. So rev-vdW-DF2 missed our pass mark (0.2 eV and 25%, with differences under 50% off and 85% right in sign). RPBE met it. Trends between faces are barely tested. No measured case had a halogen, a precursor or a large ligand, or was on Mo or a silicide.", "A random 162 steps were searched again on PET-MAD alone, about three times as hard and from another seed. In rev-vdW-DF2 its top was over 0.1 eV lower (about 14% of a typical barrier) in 24, and that much higher in 11. Only 10 of the lower ones were converged saddles that lead to the products, and those were at most 0.5 eV lower.", "As a test of the program alone, VASP made r²SCAN+rVV10 single points on the same structures for 1099 steps of smaller fragments without spin. Its barriers differed from our DFT code's by a mean 0.004 eV (0.6% of their mean size), and by at most 0.03."], "outcome": "The top is a saddle that was converged on DFT's forces, with a negative curvature along its mode. DFT relaxations from its two sides gave the structures before and after it. Those could stop at 0.05 eV/Å, so either may be a shelf and no true minimum.", "top_above_the_reactants_eV": {"rev-vdW-DF2": 0.12, "r²SCAN+rVV10": 0.04, "optB88-vdW": 0.19, "RPBE": 0.24, "range": "0.20 eV, 136% of their mean size (0.15 eV without RPBE)"}, "top_above_the_free_molecule_eV": {"rev-vdW-DF2": -2.86, "r²SCAN+rVV10": -3.36, "optB88-vdW": -2.65, "RPBE": -1.12, "range": "2.24 eV, 90% of their mean size (0.71 eV without RPBE)", "signs": "agree"}, "reaction_energy_eV": {"rev-vdW-DF2": -0.93, "r²SCAN+rVV10": -1.1, "optB88-vdW": -0.86, "RPBE": -0.76, "range": "0.34 eV, 37% of their mean size (0.24 eV without RPBE)", "signs": "agree"}, "rates": {"about": "By transition-state theory, at kT/h over the highest in free energy of the top and the two sides, with no tunnelling, diffusion or count of equivalent paths. Where two fragments meet, a constant is per site, and is to be multiplied by both coverages. The adsorbate's atoms vibrate harmonically on a rigid slab, with imaginary modes and those under 50 cm⁻¹ raised to that, which understates the entropy of what is loosely bound.", "°C": [200, 300, 400], "forward": {"rev-vdW-DF2_zero_point_change_to_the_top_eV": -0.11, "rev-vdW-DF2_prefactor_over_the_top_at_300_°C_per_s": "5.2e+12", "log10_rate_constant_per_s": {"rev-vdW-DF2": [12.5, 12.6, 12.7], "r²SCAN+rVV10": [13.0, 13.1, 13.1], "optB88-vdW": [11.8, 12.0, 12.1], "RPBE": [11.3, 11.6, 11.8], "range": [1.7, 1.5, 1.3], "range_without_RPBE": [1.2, 1.1, 1.0]}}, "backward": {"rev-vdW-DF2_zero_point_change_to_the_top_eV": 0.0, "rev-vdW-DF2_prefactor_over_the_top_at_300_°C_per_s": "8.1e+12", "log10_rate_constant_per_s": {"rev-vdW-DF2": [1.6, 3.6, 5.0], "r²SCAN+rVV10": [0.3, 2.7, 4.3], "optB88-vdW": [1.6, 3.6, 5.0], "RPBE": [2.2, 4.1, 5.4], "range": [1.9, 1.4, 1.1], "range_without_RPBE": [1.3, 0.9, 0.7]}}, "from_the_gas": {"about": "Of an ideal gas that is trapped at every collision, and then either leaves or takes this step, on 15 sites a nm².", "collisions_per_site_and_s_at_10_Pa": [9000.0, 8200.0, 7600.0], "log10_chance_per_collision": {"rev-vdW-DF2": [0.0, 0.0, 0.0], "r²SCAN+rVV10": [0.0, 0.0, 0.0], "optB88-vdW": [0.0, 0.0, 0.0], "RPBE": [0.0, 0.0, 0.0], "range": [0.0, 0.0, 0.0], "range_without_RPBE": [0.0, 0.0, 0.0]}}}, "in_rev-vdW-DF2": {"apart": {"chd*": "C to 1 Ir (×4)", "cyclo[CH2CHCHCHCHCH]*": "C to 1 Ir (×5)", "H*": "H to 2 Ir"}, "along_the_path": {"before": {"eV_against_the_top_on_the_structures_mesh": -0.11, "parting_C7–H8_Å": 1.17, "bonded": "C to 1 Ir (×4); H to 1 Ir"}, "top": {"eV_against_the_top_on_the_structures_mesh": 0.0, "parting_C7–H8_Å": 1.39, "bonded": "C to 1 Ir (×5); H to 1 Ir"}, "after": {"eV_against_the_top_on_the_structures_mesh": -0.72, "parting_C7–H8_Å": 2.43, "bonded": "C to 1 Ir (×5); H to 2 Ir"}}, "at_the_top": {"bonds_to_the_slab_Å": {"C1–Ir(s)": [2.21], "C3–Ir(s)": [2.36], "C5–Ir(s)": [2.14], "C7–Ir(s)": [2.36], "H8–Ir(s)": [1.69], "C13–Ir(s)": [2.13]}, "own_bonds_Å": {"C1–C3": 1.43, "C3–C5": 1.47, "C5–C7": 1.51, "C7–H8": 1.39, "C7–C10": 1.53, "C1–C13": 1.49, "C10–C13": 1.52}, "bader_charge_e": -0.05, "bader_charges_e": {"C1": -0.09, "C3": -0.09, "C5": -0.09, "C7": -0.08, "C10": 0.06, "C13": -0.08}, "work_function_eV": {"clean": 5.81, "with_it": 4.67}, "d_band_centre_of_the_bonded_atoms_when_clean_eV": -2.02, "largest_move_of_a_slab_atom_Å": 0.11, "wavenumbers_cm-1": "609i 89 123 133 286 322 404 432 506 524 561 570 628 789 799 808 840 893 909 925 975 1006 1055 1082 1135 1144 1171 1216 1290 1297 1328 1347 1393 1412 1887 2836 2909 2984 2988 3008 3034 3083", "structure_Å": "C1 0.00 0.00 2.15; H2 0.42 -0.92 2.57; C3 0.83 1.17 2.16; H4 1.86 1.08 2.49; C5 0.28 2.53 2.10; H6 0.89 3.27 2.64; C7 -1.21 2.67 2.33; H8 -1.92 3.59 1.56; H9 -1.37 3.50 3.05; C10 -1.94 1.43 2.83; H11 -1.71 1.33 3.91; H12 -3.03 1.56 2.73; C13 -1.48 0.15 2.14; H14 -1.98 -0.73 2.57; Ir(s) 0.85 0.02 0.10; Ir(s) 0.83 2.81 0.06; Ir(s) -1.91 2.79 0.08; Ir(s) -1.90 0.04 0.05"}}, "notes": ["No barrier was sought between the gas and its adsorbed state."], "run_times": ["a search for a fragment's poses with the learned potential PET-MAD (94 atoms): 805 s on 16 vCPUs (AMD EPYC).", "a search for a step's saddles with the learned potential PET-MAD (94 atoms): 1,150 s on 16 vCPUs (AMD EPYC).", "rev-vdW-DF2 search for a saddle and its ends in our DFT code, with the learned potential PET-MAD choosing the steps (94 atoms): 845 s on 16 vCPUs (Intel Xeon).", "rev-vdW-DF2 relaxation of a slab in our DFT code (80 atoms): 58 s on 16 vCPUs (Intel Xeon).", "rev-vdW-DF2 single point on a slab in our DFT code, with a search for lower electronic states, 3 runs (80 to 94 atoms): 29 to 641 s each on 16 vCPUs (AMD EPYC).", "r²SCAN+rVV10 single point on a slab in our DFT code, with a search for lower electronic states, 2 runs (80 to 94 atoms): 193 to 471 s each on 16 vCPUs (AMD EPYC, Intel Xeon).", "optB88-vdW single point on a slab in our DFT code, with a search for lower electronic states, 2 runs (80 to 94 atoms): 49 to 71 s each on 16 vCPUs (AMD EPYC).", "RPBE single point on a slab in our DFT code, with a search for lower electronic states, 2 runs (80 to 94 atoms): 56 to 83 s each on 16 vCPUs (AMD EPYC, Intel Xeon).", "searches for saddles and their ends with a learned potential, and not DFT (94 atoms): 7 s on one shared H100.", "rev-vdW-DF2 force constants of an adsorbate by finite differences in our DFT code, 3 runs (94 atoms): 716 to 944 s each on 16 vCPUs (AMD EPYC, Intel Xeon)."]}